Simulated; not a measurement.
{"formula": "PbCuAsS3", "space_group": "Pmn2_1", "property": "the gap and the moments in a hybrid functional", "method": {"name": "a hybrid functional, starting from the crystal as relaxed in r²SCAN", "program": "dft", "settings": {"hybrid": "PBE0"}, "run_in": "PBE0", "as_run": ["The DFT code calculated the crystal as relaxed in r²SCAN, with no atom moved, in PBE0, which has 25% exact exchange at every range, with the rest of exchange and correlation from PBE."], "in_general": "Bands and any moments are made self-consistent in the hybrid from the ground state's magnetic order, with atoms held and without spin–orbit coupling. The less a crystal screens, the more exact exchange it needs. In our tests against 125 nonmagnetic solids' measured gaps, HSE06 was mostly nearer where PBE0 gave under 5 eV, which averaged 0.5 too wide. PBE0 was nearer above. Beyond 6.5 eV both fell short. The DFT code gives the levels and the moments, and our own scripts find the band edges among them.", "caveats": ["Spin–orbit coupling, which is left out, may narrow this gap. In our tests on 186 insulators with lead, pooled over methods from PBE and r²SCAN to hybrids and G₀W₀, it took 0.3 eV off the gap in the median, and up to 1.4."]}, "notes": ["The DFT code calculated the crystal as relaxed in r²SCAN, with no atom moved, in PBE0, which has 25% exact exchange at every range, with the rest of exchange and correlation from PBE."], "structure": {"cell": {"a": 7.615, "b": 8.148, "c": 8.954}, "sites": [["Pb", "2a", 0, 0.0485, 0], ["Pb", "2a", 0, 0.419, 0.308], ["Cu", "4b", 0.239, 0.226, 0.7304], ["As", "2a", 0, -0.0002, 0.4667], ["As", "2a", 0, 0.5671, 0.8814], ["S", "2a", 0, 0.2472, 0.5828], ["S", "2a", 0, 0.7177, 0.1], ["S", "4b", 0.2249, 0.0467, 0.3039], ["S", "4b", 0.2279, 0.3953, 0.9373]], "relaxed_in": "r²SCAN", "starting_structure": "a measured one from the Crystallography Open Database"}, "values": {"band_gap_by_PBE0_in_eV": 2.38}, "notes_on_the_results": {"notes": ["Band gap (PBE0): 2.38 eV, direct, at Γ. Spin–orbit coupling, which is left out, may narrow this gap. In our tests on 186 insulators with lead, pooled over methods from PBE and r²SCAN to hybrids and G₀W₀, it took 0.3 eV off the gap in the median, and up to 1.4. r²SCAN's own gap is 1.05 eV, and its least direct gap is 1.06 eV."]}, "run_times": {"this_calculation": ["PBE0 single point with band energies (24 atoms, 36 k-points, bands at 11 k-points): 7.0 min on 32 vCPUs (AMD EPYC)."]}}